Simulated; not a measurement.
{"formula": "LaAgSb2", "space_group": "P4/nmm", "property": "the elastic constants, and the bulk, shear and Young's moduli", "method": {"name": "small strains, starting from the crystal as relaxed in revPBE", "program": "our DFT code", "run_in": "revPBE", "as_run": ["Our DFT code strained the relaxed crystal, in revPBE."], "in_general": "The cell is strained slightly along each independent direction, its atoms are relaxed, and the elastic constants are read from the stresses, in the ground state's own method and magnetic order. The moduli are Hill's means for a dense polycrystal at 0 K. They say how a perfect crystal gives at first, and nothing of when it yields or breaks. Our DFT code, VASP or ABINIT gives the forces and stresses, and our own scripts fit the constants to them. Outside our DFT code they also relax the atoms, and they correct VASP's stress for its cutoff."}, "notes": ["Our DFT code strained the relaxed crystal, in revPBE."], "caution": "Some of these results are doubtful; see the notes after them.", "values": {"bulk_modulus_in_GPa": 56, "shear_modulus_in_GPa": 28, "Young's_modulus_in_GPa": 72}, "structure": {"origin_choice": 2, "cell": {"a": 4.459, "c": 11.073}, "sites": [["La", "2c", 0.25, 0.25, 0.2609], ["Ag", "2a", 0.75, 0.25, 0], ["Sb", "2b", 0.75, 0.25, 0.5], ["Sb", "2c", 0.25, 0.25, 0.8289]], "relaxed_in": "revPBE", "starting_structure": "a calculated one from the Materials Project"}, "notes_on_the_results": {"notes": ["Elastic constants in GPa (atoms relaxed under strains of about 2%, x along a and y in the plane of a and b): C₁₁ = 101, C₁₂ = 46.4, C₁₃ = 38.0, C₃₃ = 72.1, C₄₄ = 26.4, C₆₆ = 40.6.", "A polycrystal, by Hill's mean: bulk modulus 56.5 GPa, shear modulus 28.1 GPa, Young's modulus 72.3 GPa, Poisson's ratio 0.29.", "A strain moves atoms by up to 0.10 Å, so a constant may depend on the strain's size."]}, "run_times": {"this_calculation": ["Our DFT code, revPBE relaxation in a fixed cell for the elastic constants, 11 runs (8 atoms, 1,350 k-points): from 15 s (3 steps) to 2.1 min (9 steps) on 16 vCPUs, summing to 11 min.", "Our DFT code, revPBE single point for the elastic constants (8 atoms, 1,350 k-points): 16 s on 4 vCPUs (AMD EPYC).", "Together these used 3.1 vCPU-hours."]}}